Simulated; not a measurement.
{"formula": "Rb7K5O6", "space_group": "Amm2", "property": "Bader charges", "method": {"name": "r²SCAN+rVV10, with Bader's analysis of the density", "program": "our DFT code", "known_error": "In our tests on over 100 crystals, our DFT code's and VASP's mean charges of an element differed by 0.01 e in the median, and by about 0.3 e at most, in perchlorates, where our DFT code's match a calculation with all the electrons."}, "notes": ["A Bader charge is not an oxidation state: in a salt it's usually smaller, and in an alloy it also counts how the atoms share the space.", "Our own script averages the atoms' charges, and gives any maximum of the density on a bond between two like atoms of a non-metal or metalloid to those atoms."], "caution": "The crystal's structure or ground state is in some doubt; see the notes after the results.", "values": {"mean_charges_e": {"Rb": 0.74, "K": 0.76, "O": -1.5}, "mean_basin_volumes_Å3": {"Rb": 31.1, "K": 23.3, "O": 23.9}}, "structure": {"cell": {"a": 12.938, "b": 8.853, "c": 8.369}, "sites": [["Rb", "2a", 0, 0, 0], ["Rb", "4e", 0.5, 0.1905, 0.2594], ["Rb", "8f", 0.1693, 0.1903, 0.3606], ["K", "2a", 0, 0, 0.6246], ["K", "4c", 0.344, 0, 0.6245], ["K", "4c", 0.3271, 0, 0.9999], ["O", "2a", 0, 0, 0.3155], ["O", "2b", 0.5, 0, 0.842], ["O", "4c", 0.1724, 0, 0.7851], ["O", "4c", 0.3346, 0, 0.3126]], "relaxed_in": "r²SCAN+rVV10", "starting_structure": "a calculated one from the Alexandria database"}, "ground_state": {"method": "r²SCAN+rVV10", "program": "our DFT code", "energy_above_hull_meV_per_atom": 87, "magnetic_order": "none"}, "notes_on_the_results": {"notes": ["The remaining notes are on the crystal's structure and ground state.", "At its size, the gap in r²SCAN+rVV10 is typically 20 to 40% too narrow, by our tests, and can be under half the real one."]}, "run_times": {"this_property": ["Our DFT code, r²SCAN+rVV10 single point with Bader charges (18 atoms, 72 k-points): 21 s on 16 vCPUs (Intel Xeon)."]}}